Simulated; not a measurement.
{"formula": "MgMnPd2", "space_group": "P4/mmm", "property": "Bader charges", "method": {"name": "r²SCAN, with Bader's analysis of the density", "program": "our DFT code", "known_error": "In our tests on over 100 crystals, our DFT code's and VASP's mean charges of an element differed by 0.01 e in the median, and by about 0.3 e at most, in perchlorates, where our DFT code's match a calculation with all the electrons."}, "notes": ["A Bader charge is not an oxidation state: in a salt it's usually smaller, and in an alloy it also counts how the atoms share the space.", "Our own script averages the atoms' charges, and gives any maximum of the density on a bond between two like atoms of a non-metal or metalloid to those atoms.", "Electrons between the atoms, as in an electride, count as an atom's unless the density has a maximum there.", "The remaining notes are on the crystal's structure and ground state.", "r²SCAN can give a metal moments that are too large, or that the real one lacks, and can choose the wrong order."], "values": {"mean_charges_e": {"Mg": 1.59, "Mn": 0.72, "Pd": -1.16}, "mean_basin_volumes_Å3": {"Mg": 5.4, "Mn": 12.5, "Pd": 21.7}}, "structure": {"cell": {"a": 4.228, "c": 3.426}, "sites": [["Mg", "1a", 0, 0, 0], ["Mn", "1c", 0.5, 0.5, 0], ["Pd", "2e", 0, 0.5, 0.5]], "relaxed_in": "r²SCAN", "starting_structure": "a calculated one from the Open Quantum Materials Database"}, "ground_state": {"method": "r²SCAN", "program": "our DFT code", "energy_above_hull_meV_per_atom": 34, "magnetic_order": "ferromagnetic"}, "run_times": {"this_property": ["Our DFT code, r²SCAN single point with Bader charges (4 atoms, 3,328 k-points, spin-polarised): 52 s on 4 vCPUs (AMD EPYC)."]}}